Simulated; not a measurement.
{"formula": "BaSn", "space_group": "I4_1/amd", "property": "relaxed structure and formation energy", "method": {"name": "r²SCAN", "program": "dft", "known_error": "On alloys and other crystals with few anions or none in our tests, it missed measured formation enthalpies by 0.05 eV per atom and volumes by 1.5% on average. Its competing phases and elements may have used any of our builds. Put on one zero, their energies agreed within 0.13 meV per atom in nine of ten, but about one magnetic run in fifty ended in another state."}, "notes": ["A learned potential took the relaxation's first steps, and DFT finished it. No distortion of lower symmetry was looked for, except any that an order of spins or orbitals brings, so the crystal may be unstable against one.", "The values with spin–orbit coupling rest on a further run, with no atom moved. All the others leave it out.", "The hull is built from a list of measured and predicted phases of these elements, in the same method. Most of those were relaxed by a learned potential and then loosely by DFT, which in a few left the potential's cell as it was.", "The states at the Fermi level are averaged over about 0.1 eV.", "The formation energy is relative to bcc Ba and grey Sn.", "r²SCAN puts grey tin, the reference for Sn, about 0.1 eV per atom too far below white tin, the metal (against the real difference in Mehl et al., arXiv:2010.07168). So a metal's formation energy can be about 0.1 eV too high for each Sn atom, as our fit to measured intermetallics also finds, with a wide scatter. That changes its energy above the hull only where elemental Sn is a competing phase."], "structure": {"origin_choice": 2, "cell": {"a": 5.044, "c": 25.319}, "sites": [["Ba", "8e", 0, 0.25, 0.0674], ["Sn", "8e", 0, 0.25, 0.2153]], "relaxed_in": "r²SCAN", "before_relaxation": {"source": "a calculated one from the Alexandria database", "space_group": "I4_1/amd", "origin_choice": 2, "cell": {"a": 5.052, "c": 25.436}, "sites": [["Ba", "8e", 0, 0.25, 0.0676], ["Sn", "8e", 0, 0.25, 0.2148]]}}, "values": {"formation_energy_eV_per_atom": -0.81, "energy_above_hull_meV_per_atom": 36, "cohesive_energy_eV_per_atom": 3.46, "band_gap_eV": 0.0, "states_at_fermi_level_per_eV_per_atom": 0.23, "unenhanced_sommerfeld_coefficient_mJ_per_K2_per_mol_of_atoms": 0.54, "density_g_per_cm3": 5.28, "volume_Å3_per_atom": 40.25, "magnetic_order": "none", "formation_energy_with_spin_orbit_eV_per_atom": -0.814, "band_gap_with_spin_orbit_eV": 0.0, "states_at_fermi_level_with_spin_orbit_per_eV_per_atom": 0.23, "dimensions_of_bonding": 3, "is_polar": false, "nearest_neighbours_Å": {"Sn–Sn": 3.07, "Ba–Sn": 3.61}, "neighbours": {"Ba": "7 Sn (2 at 3.61, 4 at 3.66 and 1 at 3.74 Å) and 6 Ba (2 at 4.24 and 4 at 4.61 Å)", "Sn": "2 Sn at 3.07 Å (110° apart) and 7 Ba (2 at 3.61, 4 at 3.66 and 1 at 3.74 Å)"}, "lowest_mixture_of_other_formulas": [{"formula": "Ba3Sn4", "space_group": "P4_2/mnm", "share_of_atoms": 0.583, "formation_energy_eV_per_atom": -0.774, "structure_is_by_analogy": true}, {"formula": "Ba3Sn2", "space_group": "P4_32_12", "share_of_atoms": 0.417, "formation_energy_eV_per_atom": -0.802, "structure_is_from": "the Materials Project"}], "energy_above_that_mixture_meV_per_atom": -24}, "measured": ["Measured on BaSn (Cmcm): volume 38.53 Å³/atom (diffraction)."], "notes_on_the_results": {"notes": ["The crystal lies 36 meV per atom above another structure of this formula, a measured one (COD 2311052) in space group Cmcm. That structure has a formation energy of −0.846 eV per atom and 40.1 Å³ per atom, and is listed with 4 atoms in its primitive cell. On its own mesh of k-points, that structure's gap is zero in r²SCAN.", "No moments survive from a start with parallel spins.", "It has no gap, as the valence and conduction bands overlap, by at least 0.49 eV.", "With spin–orbit coupling it has no gap, as the valence and conduction bands overlap by at least 0.46 eV. Without it there is none, as they overlap by at least 0.49 eV. The two overlaps come from different k-points, so a change in them needn't all be the coupling's."]}, "run_times": {"relaxation_and_ground_state": ["The learned potential PET-MAD, first guess at the structure, which DFT may not use (8 atoms): 10 s on 4 vCPUs (AMD EPYC).", "r²SCAN single point, 3 runs (8 atoms): from 10 s (100 k-points, light settings) to 15 s (100 k-points, spin-polarised, light settings) on 4 vCPUs (AMD EPYC), summing to 39 s.", "r²SCAN relaxation (8 atoms, 128 k-points, 5 steps): 22 s on 4 vCPUs (AMD EPYC).", "r²SCAN relaxation (8 atoms, 288 k-points, 5 steps): 12 s on 16 vCPUs (AMD EPYC).", "r²SCAN single point with band energies, 2 runs (8 atoms, 128 k-points): 9 s (bands at 91 k-points) and 18 s (bands at 258 k-points) on 16 vCPUs (AMD EPYC).", "r²SCAN single point with band energies, 2 runs (8 atoms, 128 k-points): 16 s (bands at 25 k-points) and 18 s (bands at 32 k-points) on 4 vCPUs (AMD EPYC).", "r²SCAN single point with density of states (8 atoms, 64 k-points, 512-point k-mesh for the density of states): 17 s on 4 vCPUs (AMD EPYC).", "r²SCAN+SOC single point with density of states (8 atoms, 64 k-points, 512-point k-mesh for the density of states): 18 s on 16 vCPUs (AMD EPYC).", "r²SCAN+SOC single point with band energies (8 atoms, 64 k-points, bands at 12 k-points): 11 s on 16 vCPUs (AMD EPYC).", "Together these used 26 vCPU-minutes."]}}